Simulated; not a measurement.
{"formula": "NpBe13", "space_group": "Fm-3c", "property": "orbital make-up of the electronic states", "method": {"name": "r²SCAN, with Löwdin's projections of the states", "program": "our DFT code", "known_error": "In our tests on 61 crystals, our DFT code and VASP agreed within 0.05 eV on a centre and 1 point on a share nine times in ten, but another choice of orbitals often changes a share by 10 to 60% of itself, and typically moves a centre by 0.1 eV, or by 0.3 for an early metal's d and 0.7 for a metal's p."}, "notes": ["Our DFT code projects the states on free atoms' orbitals, made orthogonal by Löwdin's method, and our own script averages over energy, so counts and shares are approximate.", "A shell's centre is the mean energy of the middle 80% of its filled states, over all its element's atoms, and its marks are the means around their 10% and 90% points. Its count includes its share of the bonds, so a formally empty shell has one too.", "Energies are from the Fermi level, and states are counted down to −12 eV, or −17 for Np 6d. A shell may have gaps between its marks, so its centre is a mean and needn't be a level. Weight in a distant band can pull a mark far out, and the centre too.", "In reality the 5f states of Np are much changed by spin–orbit coupling and by correlation, which are left out, so their figures are only a rough guide.", "Densities of states are of both spins, and are converged to about 5%, except beside narrow peaks and in dips. Those at the Fermi level are averaged over about 0.1 eV, so beside a steep edge they take in its tail.", "The d shell of Np is wide enough to take in part of the neighbours' states, so its weight in the filled states and at the Fermi level can be too high.", "The remaining notes are on the crystal's structure and ground state.", "A partly filled 5f shell has several states in r²SCAN, and a calculation can end in one that is up to 0.1 eV per atom above the lowest, with another gap and another ranking of the magnetic orders. In our tests, r²SCAN's volumes for metals with moments on uranium, plutonium or americium ran from 6% too small to 15% too large.", "The ground state's moments on neptunium are the spins alone, without the orbital moments that spin–orbit coupling brings. The real moments on neptunium, and their order, may be quite different, and in many such metals they vanish.", "DFT can miss strong correlation in the 5f bands of neptunium, so the real states at the Fermi level may be quite different.", "r²SCAN can give a metal moments that are too large, or that the real one lacks, and can choose the wrong order."], "caution": "Some of these results are doubtful; see the notes after them.", "structure": {"cell": {"a": 10.242}, "sites": [["Np", "8a", 0.25, 0.25, 0.25], ["Be", "8b", 0, 0, 0], ["Be", "96i", 0, 0.1141, 0.1761]], "relaxed_in": "r²SCAN", "starting_structure": "a calculated one from the Materials Project"}, "values": {"filled_shells": {"Np 6d": {"electrons_per_atom": 2.5, "centre_eV": -2.76, "lower_mark_eV": -6.2, "upper_mark_eV": -0.5}, "Np 5f": {"electrons_per_atom": 3.9, "centre_eV": -0.78, "lower_mark_eV": -1.8, "upper_mark_eV": -0.5}}, "states_at_the_fermi_level_per_eV_per_atom": 0.17, "mean_states_per_eV_per_atom_in_ranges_from_the_fermi_level": {"−1.5 to 0 eV": 0.35, "−0.3 to 0 eV": 0.22, "0 to 0.3 eV": 0.2, "0 to 1.5 eV": 0.28}, "shares_at_the_fermi_level_percent": {"Np 6d": 19, "Np 5f": 15, "the rest": 66}, "states_at_the_fermi_level_per_eV_per_atom_of_its_element": {"Np 6d": 0.46, "Np 5f": 0.37}}, "ground_state": {"method": "r²SCAN", "program": "our DFT code", "energy_above_hull_meV_per_atom": 0, "magnetic_order": "antiferromagnetic"}, "notes_on_the_results": {"notes": ["Within 1.5 eV of the Fermi level the density of states, per eV and atom and averaged over about 0.1 eV, is highest (0.78) at −0.70 eV. It stays above half of that from −0.88 to −0.48 eV. Within 1.5 eV of the Fermi level it is lowest (0.16) at +0.60 eV.", "The rest of the states lies in shells that aren't named, such as most elements' outer s, or in no orbital, as between the atoms. At the Fermi level it is so large that the named shells are a poor description. Most metals' empty p shells aren't projected on, so their neighbours' counts and shares take in part of that weight.", "The remaining notes are on the crystal's structure and ground state.", "A distortion to a lower symmetry strains the crystal by up to 0.3% and shifts atoms by up to 0.01 Å, which is averaged out in the structure that is given."]}, "run_times": {"this_property": ["Our DFT code, r²SCAN single point with density of states (56 atoms, 6×6×6 k-mesh, 11×11×11 k-mesh for the density of states, spin-polarised): 23 min on 16 vCPUs (AMD EPYC)."]}}